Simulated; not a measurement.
{"formula": "MgPt2In4", "space_group": "R-3m", "property": "plasma frequency and Fermi velocity", "method": {"name": "r²SCAN", "program": "The DFT code and BoltzTraP2 26.3.1", "known_error": "In our tests on 28 metals, its plasma frequencies missed the measured ones by 13% in the median and were mostly too high, most of all in the magnets Fe and FeSn, at 1.7 and 2.6 times the measured."}, "notes": ["BoltzTraP2 interpolated the bands from 1008 irreducible k-points. The sums over the Fermi surface are at 300 K, without spin–orbit coupling. The plasma frequency is Drude's, unscreened. All electrons are taken to have one mean free path λ, which isn't calculated. Correlations that make electrons heavier are left out."], "values": {"plasma_frequency_eV": 5.79, "rms_fermi_velocity_1e5_m_per_s": 8.55, "resistivity_times_mean_free_path_1e-16_ohm_m2": 13.3, "lowest_plasma_frequency_eV": 3.78, "highest_plasma_frequency_eV": 6.57, "resistivity_times_mean_free_path_along_best_axis_1e-16_ohm_m2": 10.8, "resistivity_times_mean_free_path_along_worst_axis_1e-16_ohm_m2": 25.2}, "structure": {"cell": {"a": 4.493, "c": 27.46}, "sites": [["Mg", "3a", 0, 0, 0], ["Pt", "6c", 0, 0, 0.0972], ["In", "6c", 0, 0, 0.1995], ["In", "6c", 0, 0, 0.3981]], "relaxed_in": "r²SCAN", "starting_structure": "a calculated one from the Alexandria database"}, "ground_state": {"method": "r²SCAN", "program": "dft", "energy_above_hull_meV_per_atom": 61, "magnetic_order": "none"}, "notes_on_the_results": {"notes": ["The plasma frequency is 6.57 eV in the ab plane and 3.78 along c, with a root mean square of 5.79. On their own k-mesh, these sums have 0.40 states per eV and atom at the Fermi level.", "The resistivity times λ is 10.8 × 10⁻¹⁶ Ω m² in the ab plane and 25.2 along c, with a harmonic mean of 13.3."]}, "run_times": {"this_property": ["r²SCAN single point with band energies, 2 runs (7 atoms, 338 k-points): 12 s (bands at 60 k-points) and 19 s (bands at 144 k-points) on 4 vCPUs.", "r²SCAN single point with band energies, 5 runs (7 atoms, 338 k-points): from 13 s (bands at 320 k-points) to 20 s (bands at 1,008 k-points) on 16 vCPUs, summing to 78 s.", "BoltzTraP2, band interpolation and Boltzmann transport, 4 runs (7 atoms, 6 bands): from 11 s (60 irreducible k-points) to 18 s (1,008 irreducible k-points) on 4 vCPUs (Intel Xeon), summing to 54 s.", "Together these used 26 vCPU-minutes."]}}